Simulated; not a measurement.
{"formula": "AgNiF3", "space_group": "Pnma", "property": "relaxed structure and formation energy", "method": {"name": "r²SCAN+U (U = 2.4 eV on Ni)", "program": "dft", "known_error": "On oxides and halides with a U in our tests, it missed measured formation enthalpies by 0.03 eV per atom and volumes by 1% on average. Its competing phases and elements may have used any of our builds. Put on one zero, their energies agreed within 0.13 meV per atom in nine of ten, but about one magnetic run in fifty ended in another state."}, "notes": ["A learned potential took the relaxation's first steps, and DFT finished it. No distortion of lower symmetry was looked for, except any that an order of spins or orbitals brings, so the crystal may be unstable against one.", "The hull is built from a list of measured and predicted phases of these elements, in the same method. Most of those were relaxed by a learned potential and then loosely by DFT, which in a few left the potential's cell as it was.", "The energies of the metals with a U, and of O₂, F₂ and Cl₂, each have a shift that is fitted to measured formation enthalpies.", "In our tests on fluorides of Cr and Co, the method favoured the metal's higher valence by about 0.2 eV per metal atom, which bears on the energy above the hull.", "A label such as F1 counts that element's sites, in the structure's order.", "The formation energy is relative to fcc Ag, Ni's fitted energy and F₂'s fitted energy.", "In our tests on five chlorides and bromides, the gap in r²SCAN with a U was up to 1.5 eV too narrow. We have tested no fluoride, whose gap may be several eV too narrow.", "r²SCAN+U can choose the wrong magnetic order, or give one to a crystal that really has none."], "structure": {"cell": {"a": 5.564, "b": 7.849, "c": 5.566}, "sites": [["Ag", "4c", 0.0311, 0.25, 0.4935], ["Ni", "4a", 0, 0, 0], ["F", "4c", 0.4879, 0.25, 0.5759], ["F", "8d", 0.214, 0.5391, 0.7138]], "relaxed_in": "r²SCAN+U (U = 2.4 eV on Ni)", "before_relaxation": {"source": "a calculated one from the Alexandria database", "space_group": "Pnma", "cell": {"a": 5.626, "b": 8.015, "c": 5.618}, "sites": [["Ag", "4c", 0.0269, 0.25, 0.4963], ["Ni", "4a", 0, 0, 0], ["F", "4c", 0.4865, 0.25, 0.5597], ["F", "8d", 0.2011, 0.5295, 0.701]]}}, "values": {"formation_energy_eV_per_atom": -1.867, "energy_above_hull_meV_per_atom": 0, "band_gap_eV": 2.4, "gap_is_direct": true, "least_direct_gap_eV": 2.4, "density_g_per_cm3": 6.11, "volume_Å3_per_atom": 12.15, "magnetic_order": "antiferromagnetic", "kind_of_order_is_decided_in_this_method": true, "net_moment_μB_per_formula_unit": 0.0, "dimensions_of_bonding": 3, "is_polar": false, "nearest_neighbours_Å": {"Ni–F": 2.01, "Ag–F": 2.41}, "neighbours": {"Ag": "8 F at 2.41 to 2.77 Å [1 more F at 3.06 Å]", "Ni": "6 F at 2.01 Å [NiF₆ octahedron]", "F1": "2 Ni at 2.01 Å (155° apart) and 2 Ag at 2.41 and 2.58 Å", "F2": "2 Ni at 2.01 Å (156° apart) and 3 Ag (1 at 2.44, 1 at 2.68 and 1 at 2.77 Å)"}, "shortest_distances_of_other_pairs_Å": {"Ag–Ni": 3.27, "Ag–Ag": 3.88, "Ni–Ni": 3.92}, "lowest_mixture_of_other_formulas": [{"formula": "Ag2NiF4", "space_group": "Pbam", "share_of_atoms": 0.7, "formation_energy_eV_per_atom": -1.667, "structure_is_from": "Alexandria"}, {"formula": "NiF2", "space_group": "P4_2/mnm", "share_of_atoms": 0.3, "formation_energy_eV_per_atom": -2.309, "structure_is_from": "the Materials Project"}], "energy_above_that_mixture_meV_per_atom": -8}, "notes_on_the_results": {"notes": ["Through its 8 F, Ag shares faces with 2 Ni, edges with 4 Ag and 4 Ni, and corners with 6 Ag and 2 Ni. Through its 6 F, Ni shares faces with 2 Ag, edges with 4 Ag, and corners with 2 Ag and 6 Ni (Ni–F–Ni 155 to 156°).", "Another structure of this formula, one from our own calculations in space group I4/mcm, lies 1 meV per atom above the crystal, which counts as a tie, and has nearly the same volume.", "The relaxed crystal is itself among the listed phases, one from our own calculations.", "Occupations of the d shells' natural orbitals, out of 1 for each spin, with U = 2.4 eV on Ni: Ni, majority 1.00 × 3, 0.99 × 2 and minority 1.00 × 3, 0.10 × 2.", "The band gap is direct, at Γ."]}, "run_times": {"relaxation_and_ground_state": ["The learned potential PET-OMat, first guess at the structure, which DFT may not use (20 atoms): 15 s on 4 vCPUs (AMD EPYC).", "r²SCAN+U single point, 15 runs: from 8 s (20 atoms, 36 k-points, light settings) to 2.4 min (40 atoms, 16 k-points, spin-polarised, light settings) on 4 vCPUs, summing to 9.9 min.", "r²SCAN+U single point, 7 runs (spin-polarised): from 8 s (20 atoms, 36 k-points, light settings) to 21 s (20 atoms, 150 k-points) on 16 vCPUs (AMD EPYC), summing to 1.7 min.", "r²SCAN+U relaxation (20 atoms, 36 k-points, spin-polarised, 5 steps): 12 s on 16 vCPUs (AMD EPYC).", "r²SCAN+U single point with band energies, 2 runs (20 atoms, 150 k-points, spin-polarised): 18 s (bands at 5 k-points) and 30 s (bands at 91 k-points) on 16 vCPUs (AMD EPYC).", "Together these used 83 vCPU-minutes."]}}